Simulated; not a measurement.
{"formula": "TlW2MoO8", "space_group": "P-3m1", "property": "relaxed structure and formation energy", "method": {"name": "r²SCAN+U (U = 3 eV on W and 2.7 eV on Mo)", "program": "dft", "known_error": "On oxides and halides with a U in our tests, it missed measured formation enthalpies by 0.03 eV per atom and volumes by 1% on average. Its competing phases and elements may have used any of our builds. Put on one zero, their energies agreed within 0.13 meV per atom in nine of ten, but about one magnetic run in fifty ended in another state."}, "notes": ["A learned potential took the relaxation's first steps, and DFT finished it. No distortion of lower symmetry was looked for, except any that an order of spins or orbitals brings, so the crystal may be unstable against one.", "The values with spin–orbit coupling rest on a further run, with no atom moved and the spins started along c. All the others leave it out.", "The hull is built from a list of measured and predicted phases of these elements, in the same method. Most of those were relaxed by a learned potential and then loosely by DFT, which in a few left the potential's cell as it was.", "The energies of the metals with a U, and of O₂, F₂ and Cl₂, each have a shift that is fitted to measured formation enthalpies.", "A label such as O1 counts that element's sites, in the structure's order.", "The formation energy is relative to hcp Tl, W's fitted energy, Mo's fitted energy and O₂'s fitted energy.", "Our list of phases has no other structure of this formula, so none was compared.", "Its gap is called direct or indirect in the zone of the magnetic cell, which is twice as large as the crystal's primitive cell and folds its bands.", "The formation energy isn't corrected for spin–orbit coupling.", "The gap in r²SCAN+U may be too narrow, but a U on Mo or W can also open a gap in a crystal that is really a metal.", "r²SCAN+U can choose the wrong magnetic order, or give one to a crystal that really has none."], "structure": {"cell": {"a": 5.842, "c": 7.393}, "sites": [["Tl", "1a", 0, 0, 0], ["W", "2d", "1/3", "2/3", 0.2536], ["Mo", "1b", 0, 0, 0.5], ["O", "2d", "1/3", "2/3", 0.0179], ["O", "6i", 0.1658, 0.8342, 0.3313]], "relaxed_in": "r²SCAN+U (U = 3 eV on W and 2.7 eV on Mo)", "before_relaxation": {"source": "a calculated one from the Alexandria database", "space_group": "P-3m1", "cell": {"a": 5.963, "c": 7.647}, "sites": [["Tl", "1a", 0, 0, 0], ["W", "2d", "1/3", "2/3", 0.259], ["Mo", "1b", 0, 0, 0.5], ["O", "2d", "1/3", "2/3", 0.0266], ["O", "6i", 0.1653, 0.8347, 0.3337]]}}, "values": {"formation_energy_eV_per_atom": -2.011, "energy_above_hull_meV_per_atom": 26, "band_gap_eV": 3.04, "gap_is_direct": false, "least_direct_gap_eV": 3.2, "density_g_per_cm3": 6.05, "volume_Å3_per_atom": 18.21, "magnetic_order": "antiferromagnetic", "kind_of_order_is_decided_in_this_method": true, "net_moment_μB_per_formula_unit": 0.0, "band_gap_with_spin_orbit_eV": 2.98, "dimensions_of_bonding": 3, "is_polar": false, "nearest_neighbours_Å": {"W–O": 1.74, "Mo–O": 2.09, "Tl–O": 2.97}, "neighbours": {"Tl": "12 O (6 at 2.97 and 6 at 3.38 Å)", "W": "4 O (1 at 1.74 and 3 at 1.79 Å) [WO₄ tetrahedron]", "Mo": "6 O at 2.09 Å [MoO₆ octahedron]", "O1": "1 W at 1.74 Å and 3 Tl at 3.38 Å", "O2": "1 W at 1.79 Å, 1 Mo at 2.09 Å (W–O–Mo 162°) and 1 Tl at 2.97 Å"}, "shortest_distances_of_other_pairs_Å": {"Tl–Mo": 3.7, "W–Mo": 3.83, "Tl–W": 3.86}, "lowest_mixture_of_other_formulas": [{"formula": "TlW3O9", "space_group": "P6mm", "share_of_atoms": 0.361, "formation_energy_eV_per_atom": -2.091, "structure_is_from": "the Materials Project"}, {"formula": "Tl2W2O7", "space_group": "P2_1/c", "share_of_atoms": 0.306, "formation_energy_eV_per_atom": -1.925, "structure_is_by_analogy": true}, {"formula": "MoO2", "space_group": "P4_2/mnm", "share_of_atoms": 0.167, "formation_energy_eV_per_atom": -2.052, "structure_is_from": "the Materials Project"}, {"formula": "WMoO4", "space_group": "Cmmm", "share_of_atoms": 0.167, "formation_energy_eV_per_atom": -2.111, "structure_is_by_analogy": true}], "energy_above_that_mixture_meV_per_atom": 26}, "notes_on_the_results": {"notes": ["Through its 12 O, Tl shares faces with 2 Mo, and edges with 6 Tl and 6 W. Through its 4 O, W shares edges with 3 Tl, and corners with 3 Mo. Through its 6 O, Mo shares faces with 2 Tl, and corners with 6 W.", "Occupations of the d shells' natural orbitals, out of 1 for each spin, with U = 2.7 eV on Mo and 3 eV on W: W, majority 0.39 × 2, 0.38, 0.37, 0.35 and minority 0.38 × 2, 0.37, 0.36, 0.34; Mo, majority 0.97, 0.96, 0.95, 0.27 × 2 and minority 0.24 × 2, 0.10 × 2, 0.09."]}, "run_times": {"relaxation_and_ground_state": ["The learned potential PET-MAD, first guess at the structure, which DFT may not use (12 atoms): 15 s on 4 vCPUs (AMD EPYC).", "r²SCAN+U single point, 5 runs (spin-polarised): from 10 s (12 atoms, 36 k-points, light settings) to 32 s (24 atoms, 24 k-points, light settings) on 4 vCPUs (Intel Xeon), summing to 91 s.", "r²SCAN+U single point (24 atoms, 24 k-points, spin-polarised, light settings): 16 s on 16 vCPUs (Intel Xeon).", "r²SCAN+U relaxation, 4 runs (spin-polarised): from 10 s (12 atoms, 288 k-points, 2 steps) to 57 s (24 atoms, 144 k-points, 4 steps) on 16 vCPUs (Intel Xeon), summing to 1.7 min.", "r²SCAN+U single point (12 atoms, 36 k-points, light settings): 8 s on 4 vCPUs (Intel Xeon).", "r²SCAN+U single point with band energies, 3 runs (24 atoms, spin-polarised): from 25 s (24 k-points, bands at 11 k-points) to 80 s (144 k-points, bands at 75 k-points) on 16 vCPUs (Intel Xeon), summing to 2.5 min.", "r²SCAN+U+SOC single point with band energies (24 atoms, 24 k-points, bands at 11 k-points): 65 s on 16 vCPUs (Intel Xeon).", "Together these used 96 vCPU-minutes."]}}